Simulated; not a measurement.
{"formula": "Ni12GeB5", "space_group": "Immm", "property": "plasma frequency and Fermi velocity", "method": {"name": "r²SCAN", "program": "The DFT code and BoltzTraP2 26.3.1", "known_error": "In our tests on 28 metals, its plasma frequencies missed the measured ones by 13% in the median and were mostly too high, most of all in the magnets Fe and FeSn, at 1.7 and 2.6 times the measured."}, "notes": ["BoltzTraP2 interpolated the bands from 1530 irreducible k-points. The sums over the Fermi surface are at 300 K, without spin–orbit coupling. The plasma frequency is Drude's, unscreened. All electrons are taken to have one mean free path λ, which isn't calculated. Correlations that make electrons heavier are left out."], "values": {"plasma_frequency_eV": 2.76, "rms_fermi_velocity_1e5_m_per_s": 2.28, "resistivity_times_mean_free_path_1e-16_ohm_m2": 16.0, "lowest_plasma_frequency_eV": 2.53, "highest_plasma_frequency_eV": 3.12, "resistivity_times_mean_free_path_along_best_axis_1e-16_ohm_m2": 12.7, "resistivity_times_mean_free_path_along_worst_axis_1e-16_ohm_m2": 19.6}, "structure": {"cell": {"a": 6.628, "b": 6.667, "c": 7.478}, "sites": [["Ni", "8l", 0, 0.1855, 0.2724], ["Ni", "8m", 0.3138, 0, 0.1744], ["Ni", "8n", 0.2158, 0.3175, 0], ["Ge", "2a", 0, 0, 0], ["B", "2c", 0.5, 0.5, 0], ["B", "4h", 0, 0.3459, 0.5], ["B", "4j", 0.5, 0, 0.3809]], "relaxed_in": "r²SCAN", "starting_structure": "a calculated one from the Alexandria database"}, "ground_state": {"method": "r²SCAN", "program": "dft", "energy_above_hull_meV_per_atom": 35, "magnetic_order": "none"}, "notes_on_the_results": {"notes": ["The plasma frequency is 3.12 eV along b, 2.60 along c and 2.53 along a, with a root mean square of 2.76. On their own k-mesh, these sums have 0.52 states per eV and atom at the Fermi level.", "The resistivity times λ is 12.7 × 10⁻¹⁶ Ω m² along b, 17.4 along c and 19.6 along a, with a harmonic mean of 16.0."]}, "run_times": {"this_property": ["r²SCAN single point with band energies, 9 runs (18 atoms, 288 k-points): from 12 s (bands at 89 k-points) to 33 s (bands at 510 k-points) on 16 vCPUs, summing to 4.1 min.", "BoltzTraP2, band interpolation and Boltzmann transport, 4 runs (18 atoms): from 5 s (10 bands, 89 irreducible k-points) to 17 s (10 bands, 1,530 irreducible k-points) on 4 vCPUs (AMD EPYC), summing to 32 s.", "Together these used 68 vCPU-minutes."]}}